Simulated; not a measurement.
{"what": "Modifying a surface, as before an etch: added H, on Ge(111), with one H on each top Ge atom", "coverage": "8 H atoms in the cell, which is 6.4 per nm², or 8/9 for each (1×1) cell of the unreconstructed face", "series": "The coverage changes, through 2, 4, 6, 8 and 12 in the cell.", "method": "Plane-wave PAW DFT in our DFT code, with a smooth cutoff centred on 570 eV, a Γ-centred 3×3 mesh, a dipole correction, and Gaussian smearing of 0.02 eV, extrapolated to zero. Slabs and gases were relaxed in r²SCAN+rVV10. RPBE, rev-vdW-DF2 and HSE06 are single points on the r²SCAN+rVV10 structures and lattice, and of those only rev-vdW-DF2 has dispersion. The cell keeps the untreated lattice, so a modified layer can be strained. Energies have no zero-point, thermal or spin–orbit terms, and none is a barrier. Each slab's energy had a search for lower electronic states, spin-polarised ones included (a lighter one in HSE06). Each gas is the lowest of a few shapes, in each functional's own lowest spin, which needn't be the measured ground state.", "starting_surface": "Ge₅₄H₁₈, over 124.7 Å². The slab was cut from the bulk crystal, with 3 bilayers and an H-capped back. The lowest bilayer and its H are held.", "search": "Basin hopping with short anneals, on the learned potentials PET-MAD-XS and PET-MAD-S (1.6), which have no spin, tried 5,929 structures, with the added atoms on the surface, in its bonds and beneath it. From the lowest, 400 more were tried on another learned potential. The lowest structures on like materials and at a neighbouring coverage (after a further search) were also tried here, first on a learned potential. The surface's own atoms could move, but none was added or lost. A structure didn't count if a molecule had come off (but for a hydride that hydrogen bonds hold), if two like added atoms had bonded, if one lay among the held atoms, or if it stood over 6 Å above the starting top. DFT calculated 20 of them and relaxed 11, with PET-MAD-S choosing the optimiser's steps. The lowest in this cell needn't be the real surface's form, nor one that it can reach.", "known_errors": "This kind's check against measurements passed for structures, and missed for energies and levels. In r²SCAN+rVV10, 25 bond lengths of adatoms on metals, Si and Ge were off by a mean 1.3% (0.03 Å), and the commonest site was right in all 30 layers, though for I on Ni(100) the lowest structure was a rebuilt one, and not the measured overlayer. It overbound H, O, Cl and I on metals by a mean 12% of the bond to the free atom (0.41 eV in 14 cases, against a mark of 8%), and by 28% in the four with a halogen. On those 14, rev-vdW-DF2 erred by 12% and RPBE by 5%. They take the lowest calculated coverage, which can be below the measured one. In r²SCAN+rVV10, eight changes of a work function, ionisation energy or electron affinity were off by a mean 38% (0.51 eV, against a mark of 25%), and 11 of 12 measured signs were right. The largest error was 87% (2.6 eV), for O on diamond, where the search found a rebuilt layer that the real surface needn't have. No binding energy was checked on a semiconductor. Against nine measured enthalpies of reactions among main-group gases, the bare electronic energies were off by a mean 2% (0.16 eV) in r²SCAN+rVV10, 8% in RPBE, 5% in rev-vdW-DF2 and 2% in HSE06. Against four of tungsten's fluorides, which also lack spin–orbit coupling, r²SCAN+rVV10 overbound by a mean 7% (0.9 eV). Removal energies haven't been checked against measurements, and aren't etch rates. They can jump by several eV between coverages, with how well the hole heals. Of about 1,600 whose remaining atoms another calculation also reached, a fifth were over 10% lower with the rest in its lowest known form. RPBE's removal energies can be far below the others'. In one test each on Si, TiN and HfO₂, relaxing the slabs in RPBE at its own volume raised them by 1, 5 and 19% (up to 0.65 eV), which closed under a fifth of that difference. A second search, twice as hard and from another seed, ended over 0.05 eV a cell above or below the first in 3 of 78 plain overlayers, and in 33 of 76 rebuilt layers. Those 33 differed by a median 3% of the mean reaction energy (0.04 eV), and four by over 10%. On the same structures and one k-point, VASP differed from our DFT code by a mean 0.7% in both 173 reaction energies (0.01 eV) and 100 removal energies (0.03 eV). Lower structures can still have been missed. A rebuilt layer's shift of levels depends on the structure that its search ended in, which all the methods share. In 76 such layers a second search moved it by a mean 22% (0.24 eV) in r²SCAN+rVV10, and by up to 2 eV, with a change of sign. It moved 78 plain overlayers' shifts by a mean 4%, and seven of those by 0.05 to 0.5 eV.", "lowest_structure_in_r²SCAN+rVV10": "Back bonds broken in the cell: 5. Added atoms that lie beneath a neighbour: 0. Atoms other than H, N, O, S and halogens that lie over 1.2 Å from the starting places that they best match: 2 Ge (up to 5.3 Å; 2 lifted by over 1.5 Å, and at most 3.4). New bonds among the surface's own atoms: 1 Ge–Ge.", "reaction_energies_eV (negative is downhill)": [{"reaction": "1/2 H₂(g) → H(surface)", "mean_from_the_starting_surface": {"r²SCAN+rVV10": 0.21, "RPBE": 0.25, "rev-vdW-DF2": 0.24, "HSE06": 0.2}, "methods_on_its_sign": "they agree", "mean_from_6_to_8_in_the_cell": {"r²SCAN+rVV10": 0.24, "RPBE": 0.19, "rev-vdW-DF2": 0.25, "HSE06": 0.18}}, {"reaction": "H(g) → H(surface)", "mean_from_the_starting_surface": {"r²SCAN+rVV10": -2.12, "RPBE": -2.03, "rev-vdW-DF2": -2.19, "HSE06": -2.07}, "methods_on_its_sign": "they agree"}], "taking_off_an_atom": {"about": "The energy to take one atom of the surface into the gas, alone or with ligands from within 5 Å. PET-MAD-S ranked up to 12 unlike atoms that have enough within that reach, mostly with only their own and the nearest others, and DFT relaxed what the easiest of those left behind. That had no further search, so each value is an upper bound on its reaction's energy in this cell. A lone atom was taken from a modified site. Bonds and moves are net changes, since a like atom can drop into the hole. Only these products were tried.", "from_this_surface": [{"leaves_as": "GeH₃(g)", "its_unpaired_electrons_in_r²SCAN+rVV10": 1, "energy_eV": {"r²SCAN+rVV10": 3.04, "RPBE": 2.25, "rev-vdW-DF2": 2.63, "HSE06": 3.08}, "methods_on_the_sign": "they agree", "bonds_cut": {"Ge–Ge": 1}, "its_ligands": "It had 3 of its 3 ligands already.", "atoms_tried": 12, "largest_move_of_the_rest_Å": 0.46, "doubts": ["Some of these results are doubtful; see the notes after them."], "notes_on_the_results": {"doubts": ["It has little or no gap in r²SCAN+rVV10, and the mesh was chosen for a slab with one."]}}, {"leaves_as": "GeH₂(g)", "its_unpaired_electrons_in_r²SCAN+rVV10": 0, "energy_eV": {"r²SCAN+rVV10": 2.35, "RPBE": 1.77, "rev-vdW-DF2": 2.1, "HSE06": 2.09}, "methods_on_the_sign": "they agree", "bonds_cut": {"Ge–Ge": 1, "Ge–H": 1}, "net_bonds_gained_by_the_rest": {"Ge–H": 1}, "its_ligands": "It had 2 of its 2 ligands already.", "atoms_tried": 11, "largest_move_of_the_rest_Å": 1.85}, {"leaves_as": "GeH₄(g)", "its_unpaired_electrons_in_r²SCAN+rVV10": 0, "energy_eV": {"r²SCAN+rVV10": 0.84, "RPBE": 0.43, "rev-vdW-DF2": 0.65, "HSE06": 0.74}, "methods_on_the_sign": "they agree", "bonds_cut": {"Ge–Ge": 1, "Ge–H": 3}, "net_bonds_gained_by_the_rest": {"Ge–Ge": 1, "Ge–H": 1}, "its_ligands": "It had 3 of its 4 ligands, but by the net change it left 1 of those behind, and took 2 from other atoms.", "atoms_tried": 12, "largest_move_of_the_rest_Å": 3.31, "with_the_rest_in_its_lowest_known_form": {"about": "Another calculation reached a lower structure of the remaining atoms, by taking GeH₂ off the surface with added H (6 in the cell). Getting there from this one may take several hops, which weren't calculated.", "energy_eV": {"r²SCAN+rVV10": -0.02, "RPBE": -0.11, "rev-vdW-DF2": 0.03, "HSE06": -0.1}}}], "from_the_starting_surface": [{"leaves_as": "GeH(g)", "its_unpaired_electrons_in_r²SCAN+rVV10": 1, "energy_eV": {"r²SCAN+rVV10": 5.63, "RPBE": 4.2, "rev-vdW-DF2": 4.74, "HSE06": 5.51}, "methods_on_the_sign": "they agree", "bonds_cut": {"Ge–Ge": 3}, "its_ligands": "It had 1 of its 1 ligand already.", "atoms_tried": 2, "largest_move_of_the_rest_Å": 0.19, "doubts": ["Some of these results are doubtful; see the notes after them."], "notes_on_the_results": {"doubts": ["It has little or no gap in r²SCAN+rVV10, and the mesh was chosen for a slab with one."]}}]}, "the_modified_layer": {"about": "All in r²SCAN+rVV10, as means over each group. For the surface's own atoms, two numbers are the values before and after the modification. Bonds are judged by distance. A back bond joins two of the starting surface's atoms, other than H and terminal groups, and counts as broken once it's 25% longer or another atom has gone into it. ICOHP (more negative for a stronger covalent bond, and not a bond energy) and the bond order ICOBI come from our DFT code's own, still provisional projection, and compare only between bonds of the same elements. Bader's charges are left out where their basins are in doubt. Löwdin's depend on the projection, and show only trends.", "added_atoms": [{"atoms": "8 H, bonded to 1 Ge", "height_over_those_Å": 0.64, "Bader_charge_e": -0.31, "Löwdin_charge_e": -0.03, "H–Ge": {"length_Å": 1.528, "ICOHP_eV": -6.0, "ICOBI": 0.95}}], "lowest_and_highest_added_atom_over_the_starting_top_Å": [-3.29, 1.74], "mean_distance_to_the_nearest_like_added_atom_Å": {"H": 2.39}, "the_surface's_atoms": [{"atoms": "3 Ge, bonded to 1 H of the added atoms", "rise_Å": -0.03, "Bader_charge_e": [0.0, 0.3], "change_of_Löwdin_charge_e": 0.06, "back_bonds_an_atom": {"before": 4.0, "kept": 3.0, "broken": 1.0}, "kept_back_bonds": {"to": "Ge", "length_Å": [2.442, 2.427], "ICOHP_eV": [-5.28, -5.37], "ICOBI": [0.901, 0.917]}}, {"atoms": "1 lifted Ge, bonded to 2 H of the added atoms", "rise_Å": 2.61, "Bader_charge_e": [0.31, 0.97], "change_of_Löwdin_charge_e": 0.17, "back_bonds_an_atom": {"before": 3.0, "kept": 0.0, "broken": 3.0, "new": {"Ge": 1.0}}}, {"atoms": "1 lifted Ge, bonded to 3 H of the added atoms", "rise_Å": 3.4, "Bader_charge_e": [0.0, 0.97], "change_of_Löwdin_charge_e": 0.25, "back_bonds_an_atom": {"before": 4.0, "kept": 1.0, "broken": 3.0}, "kept_back_bonds": {"to": "Ge", "length_Å": [2.438, 2.418], "ICOHP_eV": [-5.29, -5.3], "ICOBI": [0.904, 0.954]}}], "broken_back_bonds_in_the_cell": 5}, "levels_eV": {"about": "The edges are the highest filled and lowest empty levels on the mesh, from the vacuum over the top face. The whole slab's are often states of its untreated back, so the upper half's take only levels with a third or more of their weight above about the starting slab's middle, and can jump by 1 eV or more as a level crosses that share. They are a thin slab's, which may be surface states, and aren't the bulk's ionisation energy or electron affinity.", "edges": {"r²SCAN+rVV10": {"before": {"whole_slab": [-4.54, -3.73], "upper_half": [-4.54, -3.73]}, "after": {"whole_slab": [-4.59, -3.65], "upper_half": [-4.59, -3.65]}}, "HSE06": {"before": {"whole_slab": [-4.7, -3.52], "upper_half": [-4.7, -3.52]}, "after": {"whole_slab": [-4.78, -3.46], "upper_half": [-4.78, -3.46]}}}, "rise_of_the_vacuum_level_over_the_held_atoms'_potential": {"r²SCAN+rVV10": 0.0, "RPBE": 0.01, "rev-vdW-DF2": -0.01, "HSE06": 0.02}}, "other_structures": {"others_that_r²SCAN+rVV10_relaxed_to_within_0.01_to_0.2_eV_a_cell": 2}, "structure": {"about": "Relaxed in r²SCAN+rVV10, in Cartesian Å, and without its 27 deepest atoms.", "cell": [[12.0, 0.0, 0.0], [-6.0, 10.392, 0.0], [0.0, 0.0, 30.0]], "added": ["H 2.84 0.03 14.11", "H 8.51 5.75 14.09", "H 7.33 7.93 14.09", "H 3.94 2.21 13.71", "H 6.07 5.84 13.70", "H -0.17 5.99 10.58", "H 0.73 7.54 10.57", "H -1.95 8.05 9.08"], "others": ["H 5.32 0.19 14.08", "Ge 7.39 6.55 13.44", "Ge 4.03 0.72 13.44", "H 11.99 0.01 12.39", "H 9.97 3.42 12.38", "H 8.02 0.05 12.38", "H 1.94 3.49 12.38", "H 3.95 6.97 12.38", "H 6.02 3.45 12.35", "Ge 7.81 6.79 11.08", "Ge 4.03 0.23 11.08", "H -2.84 7.51 10.94", "H -1.92 9.10 10.94", "Ge -5.99 10.39 10.85", "Ge 9.96 3.43 10.84", "Ge 8.01 0.05 10.84", "Ge 1.96 3.48 10.84", "Ge 3.96 6.96 10.83", "Ge 5.99 3.47 10.81", "Ge 2.01 1.16 10.08", "Ge 6.00 8.07 10.07", "Ge 3.97 4.64 10.07", "Ge 7.98 4.60 10.05", "Ge 6.00 1.18 10.05", "Ge 10.01 1.15 10.04", "Ge -0.07 4.56 10.04", "Ge 2.02 8.17 10.03", "Ge 2.01 1.15 7.63", "Ge 6.01 8.08 7.63", "Ge 3.99 4.62 7.63", "Ge 7.99 4.63 7.61", "Ge 5.99 1.16 7.61", "Ge -0.01 4.62 7.61", "Ge 2.00 8.09 7.61", "Ge 10.00 1.15 7.60", "Ge -1.98 8.07 7.55", "Ge 1.99 5.78 6.80", "Ge -4.00 9.24 6.80", "Ge 8.00 2.31 6.80", "Ge 5.99 5.77 6.80", "Ge 4.00 2.32 6.80", "Ge 0.01 2.30 6.80", "Ge 4.01 9.23 6.80", "Ge -2.00 5.76 6.78", "Ge 0.01 9.25 6.78"]}, "run_times": ["r²SCAN+rVV10 relaxation of the starting surface in our DFT code, with other functionals' single points (72 atoms): 608 s on 16 vCPUs (AMD EPYC).", "r²SCAN+rVV10 relaxations of a gas in our DFT code, with other functionals' single points, 6 runs (1 to 5 atoms): 29 to 582 s each on 8 vCPUs (AMD EPYC, Intel Xeon).", "relaxations with the treatment undone, on the learned potential PET-MAD-S (1.6): 30 s on 16 vCPUs (AMD EPYC 9755).", "r²SCAN+rVV10 relaxations of the surfaces that products leave behind, in our DFT code, with other functionals' single points, 2 runs (70 to 76 atoms): 3,005 to 6,424 s each on 16 vCPUs (AMD EPYC, Intel Xeon).", "HSE06 single points in our DFT code, from r²SCAN+rVV10's states (70 atoms): 98 s on one H200.", "a look for atoms to remove, on the learned potential PET-MAD-S (1.6), 2 runs: 20 to 68 s each on 16 vCPUs (AMD EPYC 9755, Intel Xeon).", "basin hopping on the learned potentials PET-MAD-XS and PET-MAD-S (1.6), 3 runs (80 atoms): 987 to 1,483 s each on 16 vCPUs (AMD EPYC, Intel Xeon).", "random changes to structures, with no calculation, 2 runs: 4 to 6 s each on 4 vCPUs (AMD EPYC, Intel Xeon).", "relaxations with a learned potential, and not DFT, 5 runs (80 atoms): 1 to 27 s each on one shared H100.", "r²SCAN+rVV10 relaxations of a coverage's candidates in our DFT code, with other functionals' single points (80 atoms): 4,792 s on 16 vCPUs (Intel Xeon).", "HSE06 single points in our DFT code, from r²SCAN+rVV10's states (76 atoms): 149 s on one H100."]}